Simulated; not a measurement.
{"formula": "Sc11Nb3O24", "space_group": "P1", "property": "point defect", "of": {"defect": "N on O's site", "site": ["O", "1a", 0.4438, 0.8414, 0.7572]}, "method": {"name": "HSE06 supercell at one k-point, with the atoms held where r²SCAN left them after a search in PBEsol, and corrected for its size", "program": "VASP 6.6.1, with our DFT code for the band gap and the permittivities, and pydefect 0.10.1 for the correction"}, "notes": ["Charges from +3 to −1 were calculated, in a supercell of 228 atoms whose images lie 9.3 Å apart. There, at one mean-value k-point, away from Γ, VASP relaxed 18 defect structures with PBEsol, and then, with r²SCAN, the best at each charge that the defect held. A relaxation stops, often at its first step in the second functional, once it is predicted to gain under 4 meV more in the first or 8 meV in the second, and that gain is counted. One that runs out of steps may have up to 50 meV left. The size correction (after Kumagai and Oba) uses a static permittivity of 24 to 32 by axis. Of three sites it is on the one that is lowest at a charge of −1, by 0.04 and 0.32 eV in PBEsol. Its other charges were started only there, and on another site its levels may differ. Of the 48 sites that O has, only three were calculated.", "Only the nearest neighbours are listed, so longer bonds may be left out.", "The remaining notes are on the crystal's structure and ground state.", "In a wide-gap oxide of Ti, V, Nb, Ta, Mo or W, the gap in r²SCAN is typically 0 to 15% below the measured edge of absorption, by our tests."], "caution": "Some of these results are doubtful; see the notes after them.", "structure": {"cell": {"a": 6.071, "b": 6.115, "c": 23.563, "alpha": 92.93, "beta": 92.93, "gamma": 99.26}, "sites": [["Sc", "1a", 0, 0, 0], ["Sc", "1a", 0.0055, 0.8263, 0.1546], ["Sc", "1a", 0.0232, 0.6618, 0.3032], ["Sc", "1a", 0.0427, 0.3941, 0.5692], ["Sc", "1a", 0.0479, 0.1536, 0.8674], ["Sc", "1a", 0.2276, 0.7498, 0.687], ["Sc", "1a", 0.234, 0.5146, 0.9823], ["Sc", "1a", 0.2733, 0.8998, 0.5533], ["Sc", "1a", 0.2733, 0.4138, 0.1175], ["Sc", "1a", 0.3013, 0.6387, 0.8267], ["Sc", "1a", 0.477, 0.0064, 0.9364], ["Sc", "1a", 0.4869, 0.7766, 0.2312], ["Sc", "1a", 0.5118, 0.5088, 0.4986], ["Sc", "1a", 0.5145, 0.1569, 0.8043], ["Sc", "1a", 0.5517, 0.6571, 0.3664], ["Sc", "1a", 0.7315, 0.2608, 0.1857], ["Sc", "1a", 0.7381, 0.0229, 0.4815], ["Sc", "1a", 0.7719, 0.4114, 0.0548], ["Sc", "1a", 0.8048, 0.1451, 0.326], ["Sc", "1a", 0.8108, 0.91, 0.6149], ["Sc", "1a", 0.9805, 0.5099, 0.4354], ["Sc", "1a", 0.9827, 0.2716, 0.7312], ["Nb", "1a", 0.2561, 0.2452, 0.2491], ["Nb", "1a", 0.2724, 0.0849, 0.404], ["Nb", "1a", 0.5113, 0.3189, 0.6517], ["Nb", "1a", 0.5437, 0.8928, 0.0755], ["Nb", "1a", 0.7535, 0.7491, 0.7492], ["Nb", "1a", 0.7675, 0.5817, 0.9041], ["O", "1a", 0.0245, 0.6197, 0.7584], ["O", "1a", 0.0499, 0.5076, 0.8791], ["O", "1a", 0.0536, 0.7042, 0.608], ["O", "1a", 0.0845, 0.3039, 0.0453], ["O", "1a", 0.1282, 0.1694, 0.172], ["O", "1a", 0.1532, 0.1177, 0.3217], ["O", "1a", 0.1628, 0.7614, 0.3865], ["O", "1a", 0.1593, 0.8335, 0.2342], ["O", "1a", 0.1938, 0.6028, 0.5061], ["O", "1a", 0.2252, 0.2024, 0.946], ["O", "1a", 0.2327, 0.407, 0.6796], ["O", "1a", 0.2357, 0.3003, 0.7982], ["O", "1a", 0.2945, 0.865, 0.0103], ["O", "1a", 0.2966, 0.9541, 0.8564], ["O", "1a", 0.3054, 0.7625, 0.1238], ["O", "1a", 0.3386, 0.536, 0.2941], ["O", "1a", 0.3734, 0.4078, 0.4135], ["O", "1a", 0.388, 0.0683, 0.4811], ["O", "1a", 0.4028, 0.0089, 0.6422], ["O", "1a", 0.4027, 0.3687, 0.5769], ["O", "1a", 0.4438, 0.8414, 0.7572], ["O", "1a", 0.4663, 0.6496, 0.9218], ["O", "1a", 0.4731, 0.4564, 0.1962], ["O", "1a", 0.4883, 0.555, 0.0481], ["O", "1a", 0.5304, 0.1952, 0.1043], ["O", "1a", 0.5327, 0.1291, 0.2585], ["O", "1a", 0.5559, 0.0115, 0.3788], ["O", "1a", 0.5919, 0.8156, 0.5481], ["O", "1a", 0.6299, 0.6677, 0.6707], ["O", "1a", 0.6456, 0.3273, 0.7331], ["O", "1a", 0.6525, 0.6142, 0.822], ["O", "1a", 0.6539, 0.2591, 0.8876], ["O", "1a", 0.6823, 0.0989, 0.0081], ["O", "1a", 0.6976, 0.9175, 0.1693], ["O", "1a", 0.7291, 0.71, 0.446], ["O", "1a", 0.7413, 0.8057, 0.296], ["O", "1a", 0.791, 0.3635, 0.505], ["O", "1a", 0.8019, 0.4606, 0.3561], ["O", "1a", 0.8102, 0.2613, 0.632], ["O", "1a", 0.8316, 0.0376, 0.7946], ["O", "1a", 0.852, 0.8461, 0.0719], ["O", "1a", 0.8632, 0.9067, 0.9145], ["O", "1a", 0.8897, 0.568, 0.9808], ["O", "1a", 0.9134, 0.488, 0.1365], ["O", "1a", 0.9455, 0.3479, 0.2563], ["O", "1a", 0.9725, 0.1528, 0.421], ["O", "1a", 0.9734, 0.9499, 0.6994], ["O", "1a", 0.998, 0.0534, 0.5482]], "relaxed_in": "r²SCAN", "starting_structure": "a calculated one from the Materials Project"}, "values": {"host_band_gap_eV": 4.52, "stable_charges": null, "transition_levels": [{"charges": "+3/+2", "above_valence_band_eV": 0.95, "below_conduction_band_eV": 3.57}, {"charges": "+2/-1", "above_valence_band_eV": null, "below_conduction_band_eV": null}]}, "ground_state": {"method": "r²SCAN", "program": "our DFT code", "energy_above_hull_meV_per_atom": 12, "magnetic_order": "none"}, "notes_on_the_results": {"notes": ["VASP then ran HSE06 on five of the defect's structures and on the perfect cell, with the atoms held. Those are the states that were stable in r²SCAN or might become so, and the hybrid hasn't tested any other charge. The valence-band top is the perfect cell's highest level, moved by r²SCAN's step from its k-point to the true top, and the gap of 4.5 eV is HSE06's by our DFT code.", "The study in r²SCAN has these doubts. The closed shell at a charge of +1 came out unstable beside a stable open one, from whose structure it wasn't started. So a lower form or spin of it may have been missed, and its energy and levels aren't settled. The hybrid ran only on its structures, so a level beside a charge of +1 isn't settled here either.", "As the Fermi level rises through the gap, the defect's charge seems to go from +3 to +2, then −1. (+3/+2) lies 0.95 eV above the valence-band top and 3.57 eV below the conduction-band bottom. (+2/−1) isn't settled, and came out 1.71 eV above the valence-band top and 2.81 eV below the conduction-band bottom. It takes more than one electron at once (negative U), and there the charge +1 lies 0.06 eV higher and 0 lies 0.46 eV higher.", "Counting from the valence-band top, the study from r²SCAN's energies, in the same gap, has (+3/+2) at 0.88 eV; (+2/−1) at 1.60 eV. Not all of that study's levels are settled.", "At a charge of −1, it has 1 Nb at 1.91 Å and 3 Sc at 2.07 to 2.22 Å, where O had 3 Sc at 2.05 to 2.23 Å and 1 Nb at 2.06 Å. At a charge of +2, with one unpaired electron and 59% of the atoms' spin on one N, it has 1 O at 1.36 Å and 2 Sc at 2.23 to 2.34 Å, where O had 3 Sc at 2.05 to 2.23 Å and 1 Nb at 2.06 Å (of which 1 Sc is now 2.29 Å away and 1 Nb is now 2.50 Å away), and lies 0.5 Å off the site, and one O atom has moved 0.8 Å towards the defect's site. At a charge of +3, it has 1 O at 1.26 Å and 2 Sc at 2.18 to 2.21 Å, where O had 3 Sc at 2.05 to 2.23 Å and 1 Nb at 2.06 Å (of which 1 Sc is now 3.40 Å away and 1 Nb is now 2.96 Å away), and lies 1.2 Å off the site, and one O atom has moved 1.0 Å towards the defect's site.", "At a charge of +3, HSE06 leaves a force of 1.5 eV/Å, net of any in the perfect cell, on an atom, so that state might gain up to some tenths of an eV by relaxing.", "In the study in r²SCAN, the last hole at a charge of +3 is bound hardly more deeply, if at all, than one that traps itself in the perfect crystal, which gains 0.74 eV with its self-interaction avoided. So it may belong or pass to the host, and that charge may not be stable. In such a compound of Nb, HSE06's gap may be too wide as well as too narrow, and the levels' depths err with it.", "Another form of this crystal is 4 meV per atom lower, so this one may be unstable to a distortion that this supercell can't hold."], "on_the_method": {"known_error": "Only two deep acceptors' levels were checked, which were 0.06 and 0.13 eV deeper than measured."}}, "run_times": {"this_property": ["Our DFT code, r²SCAN single point (76 atoms, 16 k-points): 23 s on 16 vCPUs (AMD EPYC).", "Our DFT code, HSE06 single point with band energies (76 atoms, 9 k-points, bands at 4 k-points): 12 min on 32 vCPUs (AMD EPYC).", "Our DFT code, r²SCAN single point with band energies (76 atoms, 30 k-points, bands at 4 k-points): 50 s on 16 vCPUs (AMD EPYC).", "Our DFT code, r²SCAN DFPT Γ-point phonons, permittivity and Born charges with their ground state (76 atoms, 16 k-points, further k-points of its own for the field's response): 90 min on 16 vCPUs (AMD EPYC).", "pydefect, finite-size charge corrections, 23 runs: 3 to 6 s each on 4 vCPUs, summing to 88 s.", "Its runs, timed or not, include those on the perfect crystal, and the semilocal search for the defect's structures."]}}